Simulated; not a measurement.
{"material": "LaAl₀.₇₅Sc₀.₂₅O₃/PbZr₀.₂₅Ge₀.₇₅O₃ on LaAl₀.₇₅Sc₀.₂₅O₃(001)", "family": "junctions of perovskite oxides", "design": {"substrate": "LaAl0.75Sc0.25O3", "face": "001", "first": "LaAl0.75Sc0.25O3", "second": "PbZr0.25Ge0.75O3"}, "junction": "LaAl₀.₇₅Sc₀.₂₅O₃/PbZr₀.₂₅Ge₀.₇₅O₃ on LaAl₀.₇₅Sc₀.₂₅O₃(001)", "structure": "perovskite", "substrate": "LaAl₀.₇₅Sc₀.₂₅O₃", "face": "(001)", "method": {"program": "dft", "version": "0.2.0 for most permittivities and relaxations of superlattices", "settings": "PAW at 520 eV. Each layer is relaxed in r²SCAN as a strained bulk crystal. Its band edges are those of a dielectric-dependent hybrid, which is PBE0 with its share of exact exchange set once to the inverse of the layer's electronic permittivity in r²SCAN. r²SCAN adds the shifts from a finer k-mesh and from spin–orbit coupling. The potentials at the atoms of an r²SCAN superlattice line up the two layers, whose middles are held while the interfaces relax, and the barriers are the mean of its two interfaces'."}, "check_against_measurements": {"summary": "The barrier for holes was compared with five measured junctions (Schafranek et al., 2011; Treske et al., 2015; Baniecki et al., 2017; Kim et al., 2019; Hoffmann et al., 2026), which are too few for a verdict. Two of the five are photoemission values that their authors think 0.3 and 0.4 eV too small, and two more junctions were left out since laboratories disagree. Its mean error was 0.58 eV in a value, more than the measured values' mean size of 0.34 eV, and 0.43 eV in a change between two junctions, which beats predicting no change (0.73 eV) only through one of the five. Two barriers calculated as 1.1 eV were measured as 0.16 and 0.30 eV, and one calculated as −0.54 eV as 0.15 eV. HSE06, which hadn't been chosen beforehand, did better on the same five, with 0.37 eV in a value and 0.16 eV in a change. The barrier for electrons did worse than predicting no change, with a mean error of 1.2 eV on six junctions, whose values were derived from valence offsets and gaps, or from tunnelling fits that their authors call underestimates (Kim et al., 2017 and 2019; Cho et al., 2021). Alloys and the gaps are unchecked.", "properties": {"barrier for holes": {"bar": "missed, with too few cases, an error in a change of 0.43 eV, against a bar of 0.35 and 0.73 for predicting no change, and an error in a value of 0.58 eV, against a bar of 0.17", "least_change_taken_as_resolved": "0.75 eV"}}, "failed": {"barrier for electrons": "an error in a change of 0.83 eV, against a bar of 0.13 and 0.27 for predicting no change"}}, "warnings": "An alloy is one small ordered cell, the interfaces are undoped, and the atoms don't vibrate. Whether a layer could be grown, or would relax its strain, separate or take another structure, is untested. Each bulk layer keeps a centre of inversion, so a ferroelectric is calculated unpolarised. The superlattice's free planes can polarise. In five junctions with a titanate, barring their moves in the plane changed the r²SCAN line-up by up to 0.05 eV. Relaxed in the DFT code's r²SCAN, eleven alloys' lattice constants lay from 0.1% below to 0.8% above the interpolated ones, so an alloy's strains can be out by that much. Two B cations in equal amounts are in rock-salt order, whose gap may be far from a random alloy's. The layers share an AO plane at one interface and a BO₂ plane at the other, and the barriers are the mean of the two. Those planes leave no charge even where the cations' valences differ, so any electron gas is left out.", "definitions": "The barrier for electrons is the second layer's conduction edge less the first's, and that for holes is the first's valence edge less the second's. Of the four methods, the last is the result, and the only one that the check against measurements speaks of. The substrate only sets the lattice in the plane. Strain is positive under tension, against a lattice that in an alloy is interpolated linearly between calculated ones.", "barriers_from_the_first_layer_into_the_second_eV": {"r²SCAN": {"electrons": -1.455, "holes": -0.507}, "HSE06": {"electrons": -1.404, "holes": -0.758}, "dielectric-dependent hybrid": {"electrons": -1.616, "holes": -0.999}, "that hybrid with spin–orbit coupling": {"electrons": -1.683, "holes": -0.973}}, "calculated_alignment": "straddling (type I)", "layers": [{"material": "LaAl₀.₇₅Sc₀.₂₅O₃", "is_an_ordered_model_of_an_alloy": true, "strains_along_the_cell_vectors_in_the_plane_percent": [0.0, 0.0], "principal_strains_in_the_plane_percent": [0.0, 0.0], "strain_along_the_growth_percent": 0.28, "mean_bonds_A": {"Al–O": 1.918, "Sc–O": 2.054}, "mean_B_O_B_angles_degrees": {"in the plane": 162.6, "across the plane": 165.8}, "electronic_permittivity_r2scan": 4.49, "share_of_exact_exchange": 0.223, "orbitals_of_the_edges_r2scan": {"valence": {"O 2p": 0.975, "La 5p": 0.013, "La 4f": 0.007}, "conduction": {"O 2s": 0.048, "O 2p": 0.045, "Sc 3d": 0.005, "La 5d": 0.798, "La 4f": 0.103}}, "gap_eV": {"r²SCAN": 4.489, "HSE06": 5.442, "dielectric-dependent hybrid": 5.95, "that hybrid with spin–orbit coupling": 5.934}, "structure_before_relaxing_A": {"symbols": ["O", "O", "O", "O", "O", "O", "O", "O", "O", "O", "O", "O", "Al", "Al", "Al", "Sc", "La", "La", "La", "La"], "cell": [[5.455, 0.0, 0.0], [0.0, 5.455, 0.0], [0.0, 0.0, 7.715]], "positions": [[1.227375, 1.500125, -0.192863], [3.954875, 1.227375, 0.192863], [1.500125, 4.227625, -0.192863], [4.227625, 3.954875, 0.192863], [0.272766, 0.0, 1.92875], [2.454734, 2.7275, 1.92875], [1.227375, 1.500125, 4.050363], [3.954875, 1.227375, 3.664637], [1.500125, 4.227625, 4.050363], [4.227625, 3.954875, 3.664637], [-0.272766, 0.0, 5.78625], [3.000266, 2.7275, 5.78625], [0.0, 0.0, 0.0], [2.7275, 2.7275, 0.0], [0.0, 0.0, 3.8575], [2.7275, 2.7275, 3.8575], [2.7275, 0.0, 1.92875], [0.0, 2.7275, 1.92875], [2.7275, 0.0, 5.78625], [0.0, 2.7275, 5.78625]]}, "structure_after_relaxing_A": {"symbols": ["O", "O", "O", "O", "O", "O", "O", "O", "O", "O", "O", "O", "Al", "Al", "Al", "Sc", "La", "La", "La", "La"], "cell": [[5.455, 0.0, 0.0], [0.0, 5.455, 0.0], [-0.006504, 0.053636, 7.736385]], "positions": [[1.435989, 1.328156, 7.519598], [4.182987, 1.446233, 0.086456], [1.265509, 4.062403, 7.64993], [4.012507, 4.18048, 0.216788], [0.221781, 0.119049, 1.905004], [2.511559, 2.645887, 1.833082], [1.045246, 1.580172, 4.073898], [3.896741, 1.071463, 3.769701], [1.551755, 4.437173, 3.966685], [4.403251, 3.928464, 3.662487], [5.226715, -0.065413, 5.831381], [2.936937, 2.862749, 5.903304], [-0.0, -0.0, -0.0], [2.7275, 2.7275, 0.0], [-0.003252, 0.026818, 3.868193], [2.724248, 2.754318, 3.868193], [2.721684, 0.005462, 1.889755], [0.008209, 2.706698, 1.873602], [2.726812, 0.048174, 5.846631], [-0.014712, 2.801938, 5.862783]]}}, {"material": "PbZr₀.₂₅Ge₀.₇₅O₃", "is_an_ordered_model_of_an_alloy": true, "strains_along_the_cell_vectors_in_the_plane_percent": [-1.45, -1.45], "principal_strains_in_the_plane_percent": [-1.45, -1.45], "strain_along_the_growth_percent": 1.95, "mean_bonds_A": {"Zr–O": 2.066, "Ge–O": 1.916}, "mean_B_O_B_angles_degrees": {"in the plane": 172.6, "across the plane": 179.7}, "electronic_permittivity_r2scan": 5.87, "share_of_exact_exchange": 0.17, "orbitals_of_the_edges_r2scan": {"valence": {"O 2p": 0.681, "Ge 4p": 0.012, "Pb 6s": 0.3}, "conduction": {"O 2s": 0.119, "O 2p": 0.23, "Zr 5s": 0.019, "Zr 4d": 0.012, "Ge 4s": 0.551, "Pb 6s": 0.011, "Pb 6p": 0.052}}, "gap_eV": {"r²SCAN": 2.527, "HSE06": 3.28, "dielectric-dependent hybrid": 3.334, "that hybrid with spin–orbit coupling": 3.278}, "structure_before_relaxing_A": {"symbols": ["O", "O", "O", "O", "O", "O", "O", "O", "O", "O", "O", "O", "Zr", "Ge", "Ge", "Ge", "Pb", "Pb", "Pb", "Pb"], "cell": [[5.455, 0.0, 0.0], [0.0, 5.455, 0.0], [0.0, 0.0, 7.895671]], "positions": [[1.227375, 1.500125, -0.197409], [3.954875, 1.227375, 0.197409], [1.500125, 4.227625, -0.197409], [4.227625, 3.954875, 0.197409], [0.272727, 0.0, 1.973918], [2.454773, 2.7275, 1.973918], [1.227375, 1.500125, 4.145244], [3.954875, 1.227375, 3.750427], [1.500125, 4.227625, 4.145244], [4.227625, 3.954875, 3.750427], [-0.272727, 0.0, 5.921753], [3.000227, 2.7275, 5.921753], [0.0, 0.0, 0.0], [2.7275, 2.7275, 0.0], [0.0, 0.0, 3.947836], [2.7275, 2.7275, 3.947836], [2.7275, 0.0, 1.973918], [0.0, 2.7275, 1.973918], [2.7275, 0.0, 5.921753], [0.0, 2.7275, 5.921753]]}, "structure_after_relaxing_A": {"symbols": ["O", "O", "O", "O", "O", "O", "O", "O", "O", "O", "O", "O", "Zr", "Ge", "Ge", "Ge", "Pb", "Pb", "Pb", "Pb"], "cell": [[5.455, 0.0, 0.0], [0.0, 5.455, 0.0], [0.000367, -0.001086, 7.979871]], "positions": [[1.519047, 1.357903, 7.981549], [4.096009, 1.518676, -0.002905], [1.359359, 3.935238, 7.982776], [3.93632, 4.096011, -0.001679], [-0.003146, 0.00013, 2.121008], [2.733201, 2.72586, 2.091117], [1.265774, 1.456042, 3.987587], [3.998592, 1.265047, 3.993311], [1.456775, 4.188867, 3.98656], [4.189593, 3.997872, 3.992283], [5.458513, -0.001215, 5.858863], [2.722166, 2.728054, 5.888753], [0.0, -0.0, -0.0], [2.7275, 2.7275, -0.0], [0.000184, -0.000543, 3.989935], [2.727684, 2.726957, 3.989935], [2.72695, 0.000726, 2.088389], [-0.002313, 2.72782, 2.088406], [2.728417, -0.001812, 5.891482], [0.002681, 2.726095, 5.891464]]}}], "superlattice": {"thicknesses_A": {"LaAl₀.₇₅Sc₀.₂₅O₃": 21.3, "PbZr₀.₂₅Ge₀.₇₅O₃": 25.9}, "atoms_held": [1, 3, 6, 8, 11, 14, 17, 20, 23, 26, 29, 31, 34, 36, 39, 42, 45, 48, 51, 53, 56, 59, 63, 66, 70, 73, 76, 79, 82, 85, 89, 92, 95, 98, 102, 105, 108, 111, 115, 118], "structure_before_relaxing_A": {"symbols": ["O", "O", "O", "O", "O", "O", "O", "O", "O", "O", "O", "O", "O", "O", "O", "O", "O", "O", "O", "O", "O", "O", "O", "O", "O", "O", "O", "O", "O", "O", "O", "O", "O", "Al", "Al", "Al", "Al", "Al", "Al", "Al", "Al", "Sc", "Sc", "Sc", "La", "La", "La", "La", "La", "La", "La", "La", "La", "La", "La", "O", "O", "O", "O", "O", "O", "O", "O", "O", "O", "O", "O", "O", "O", "O", "O", "O", "O", "O", "O", "O", "O", "O", "O", "O", "O", "O", "O", "O", "O", "O", "O", "O", "O", "O", "O", "O", "O", "O", "Zr", "Zr", "Zr", "Ge", "Ge", "Ge", "Ge", "Ge", "Ge", "Ge", "Ge", "Ge", "Ge", "Pb", "Pb", "Pb", "Pb", "Pb", "Pb", "Pb", "Pb", "Pb", "Pb", "Pb", "Pb", "Pb"], "cell": [[5.455, 0.0, 0.0], [0.0, 5.455, 0.0], [-0.016693, 0.14397, 47.20964]], "positions": [[1.4258, 1.41849, 46.992852], [1.435989, 1.328156, 7.519598], [1.429485, 1.381792, 15.255983], [4.176483, 1.499869, 7.822841], [4.169979, 1.553505, 15.559226], [1.25532, 4.152736, 47.123184], [1.265509, 4.062403, 7.64993], [1.259005, 4.116039, 15.386315], [4.006003, 4.234116, 7.953173], [3.999499, 4.287752, 15.689558], [0.221781, 0.119049, 1.905004], [0.215277, 0.172685, 9.641389], [0.208773, 0.226321, 17.377774], [2.511559, 2.645887, 1.833082], [2.505055, 2.699523, 9.569467], [2.498551, 2.753159, 17.305852], [1.045246, 1.580172, 4.073898], [1.038742, 1.633808, 11.810283], [1.032238, 1.687444, 19.546668], [3.896741, 1.071463, 3.769701], [3.890237, 1.125099, 11.506086], [3.883733, 1.178735, 19.242471], [1.551755, 4.437173, 3.966685], [1.545251, 4.490809, 11.70307], [1.538747, 4.544445, 19.439455], [4.403251, 3.928464, 3.662487], [4.396747, 3.9821, 11.398872], [4.390243, 4.035736, 19.135257], [5.226715, 5.389587, 5.831381], [5.220211, 5.443223, 13.567766], [2.936937, 2.862749, 5.903304], [2.930433, 2.916385, 13.639689], [2.923929, 2.970021, 21.376074], [-0.0, 0.0, -0.0], [5.448496, 0.053636, 7.736385], [5.441992, 0.107272, 15.47277], [2.720996, 2.781136, 7.736385], [2.714492, 2.834772, 15.47277], [5.451748, 0.026818, 3.868193], [5.445244, 0.080454, 11.604578], [5.43874, 0.13409, 19.340963], [2.724248, 2.754318, 3.868193], [2.717744, 2.807954, 11.604578], [2.71124, 2.86159, 19.340963], [2.721684, 5.460462, 1.889755], [2.71518, 0.059098, 9.62614], [2.708676, 0.112734, 17.362525], [0.008209, 2.706698, 1.873602], [0.001705, 2.760334, 9.609987], [-0.004799, 2.81397, 17.346372], [2.726812, 0.048174, 5.846631], [2.720308, 0.10181, 13.583016], [5.440288, 2.801938, 5.862783], [5.433784, 2.855574, 13.599168], [5.42728, 2.90921, 21.335553], [1.500886, 1.506216, 23.271705], [1.501253, 1.50513, 31.251576], [1.50162, 1.504044, 39.231447], [4.078215, 1.665903, 23.267122], [4.078582, 1.664817, 31.246993], [4.078949, 1.663731, 39.226864], [4.079316, 1.662645, 47.206735], [1.341198, 4.083551, 23.272932], [1.341565, 4.082465, 31.252803], [1.341932, 4.081379, 39.232674], [3.918526, 4.243238, 23.268348], [3.918893, 4.242152, 31.248219], [3.91926, 4.241066, 39.22809], [3.919627, 4.23998, 47.207961], [5.43406, 0.147357, 25.391035], [5.434427, 0.146271, 33.370906], [5.434794, 0.145185, 41.350777], [2.715407, 2.873087, 25.361144], [2.715774, 2.872001, 33.341015], [2.716141, 2.870915, 41.320886], [1.24798, 1.603269, 27.257614], [1.248347, 1.602183, 35.237485], [1.248714, 1.601097, 43.217356], [3.980798, 1.412274, 27.263338], [3.981165, 1.411188, 35.243209], [3.981532, 1.410102, 43.22308], [1.438981, 4.336094, 27.256587], [1.439348, 4.335008, 35.236458], [1.439715, 4.333922, 43.216329], [4.171799, 4.145099, 27.26231], [4.172166, 4.144013, 35.242181], [4.172533, 4.142927, 43.222052], [5.440352, 0.147098, 21.149019], [5.440719, 0.146012, 29.12889], [5.441086, 0.144926, 37.108761], [-0.013547, 0.14384, 45.088632], [2.704372, 2.875281, 29.15878], [2.704739, 2.874195, 37.138651], [2.705106, 2.873109, 45.118522], [5.437206, 0.147227, 23.270027], [5.437573, 0.146141, 31.249898], [5.43794, 0.145055, 39.229769], [2.709706, 2.874727, 23.270027], [2.710073, 2.873641, 31.249898], [2.71044, 2.872555, 39.229769], [2.7275, 2.7275, 0.0], [5.43739, 0.146684, 27.259962], [5.437757, 0.145598, 35.239833], [5.438124, 0.144512, 43.219704], [2.70989, 2.874184, 27.259962], [2.710257, 2.873098, 35.239833], [2.710624, 2.872012, 43.219704], [2.709156, 0.147953, 25.358416], [2.709523, 0.146867, 33.338287], [2.70989, 0.145781, 41.318158], [5.434893, 2.875047, 25.358433], [5.43526, 2.873961, 33.338304], [5.435627, 2.872875, 41.318175], [2.710256, 0.146501, 21.181638], [2.710623, 0.145415, 29.161509], [2.71099, 0.144329, 37.14138], [2.711357, 0.143243, 45.121251], [5.439887, 2.873322, 29.161491], [5.440254, 2.872236, 37.141362], [-0.014379, 2.87115, 45.121233]]}, "structure_after_relaxing_A": {"symbols": ["O", "O", "O", "O", "O", "O", "O", "O", "O", "O", "O", "O", "O", "O", "O", "O", "O", "O", "O", "O", "O", "O", "O", "O", "O", "O", "O", "O", "O", "O", "O", "O", "O", "Al", "Al", "Al", "Al", "Al", "Al", "Al", "Al", "Sc", "Sc", "Sc", "La", "La", "La", "La", "La", "La", "La", "La", "La", "La", "La", "O", "O", "O", "O", "O", "O", "O", "O", "O", "O", "O", "O", "O", "O", "O", "O", "O", "O", "O", "O", "O", "O", "O", "O", "O", "O", "O", "O", "O", "O", "O", "O", "O", "O", "O", "O", "O", "O", "O", "Zr", "Zr", "Zr", "Ge", "Ge", "Ge", "Ge", "Ge", "Ge", "Ge", "Ge", "Ge", "Ge", "Pb", "Pb", "Pb", "Pb", "Pb", "Pb", "Pb", "Pb", "Pb", "Pb", "Pb", "Pb", "Pb"], "cell": [[5.455, 0.0, 0.0], [0.0, 5.455, 0.0], [-0.016693, 0.14397, 47.20964]], "positions": [[1.41982, 1.468611, 47.142101], [1.435989, 1.328156, 7.519598], [1.433439, 1.378642, 15.260106], [4.176483, 1.499869, 7.822841], [4.17591, 1.558547, 15.53019], [1.298887, 4.179784, 47.196045], [1.265509, 4.062403, 7.64993], [1.259699, 4.1134, 15.383209], [4.006003, 4.234116, 7.953173], [3.992823, 4.291802, 15.664623], [0.116557, 0.084547, 1.852398], [0.215277, 0.172685, 9.641389], [0.173142, 0.212835, 17.342075], [2.614503, 2.707126, 1.791726], [2.505055, 2.699523, 9.569467], [2.530825, 2.744971, 17.291585], [1.027477, 1.592115, 3.988474], [1.038742, 1.633808, 11.810283], [1.007147, 1.708796, 19.449032], [3.867112, 1.051577, 3.766898], [3.890237, 1.125099, 11.506086], [3.917132, 1.197479, 19.192706], [1.558546, 4.449849, 3.912788], [1.545251, 4.490809, 11.70307], [1.519897, 4.511149, 19.302173], [4.422191, 3.902389, 3.68917], [4.396747, 3.9821, 11.398872], [4.39558, 4.022432, 19.170306], [5.245075, 5.40311, 5.81878], [5.220211, 5.443223, 13.567766], [2.916628, 2.858226, 5.88901], [2.930433, 2.916385, 13.639689], [2.831986, 2.942149, 21.402676], [0.010952, 0.016086, -0.074122], [5.448496, 0.053636, 7.736385], [5.435391, 0.107497, 15.457299], [2.720996, 2.781136, 7.736385], [2.722105, 2.834401, 15.463912], [5.436791, 0.022671, 3.835828], [5.445244, 0.080454, 11.604578], [5.450106, 0.130502, 19.268753], [2.729749, 2.75805, 3.852202], [2.717744, 2.807954, 11.604578], [2.709899, 2.847113, 19.327245], [2.714697, 5.460431, 1.829347], [2.71518, 0.059098, 9.62614], [2.704205, 0.114917, 17.328228], [0.001289, 2.716834, 1.825159], [0.001705, 2.760334, 9.609987], [0.00179, 2.819415, 17.32943], [2.724584, 0.045152, 5.831204], [2.720308, 0.10181, 13.583016], [5.443043, 2.796009, 5.844213], [5.433784, 2.855574, 13.599168], [5.430768, 2.900357, 21.23858], [1.568356, 1.446644, 23.257117], [1.501253, 1.50513, 31.251576], [1.514013, 1.491934, 39.243253], [4.221484, 1.795102, 23.296877], [4.078582, 1.664817, 31.246993], [4.088454, 1.674982, 39.25655], [4.112045, 1.580119, 47.264767], [1.220896, 3.969665, 23.25389], [1.341565, 4.082465, 31.252803], [1.328158, 4.069416, 39.250156], [3.848075, 4.335824, 23.425358], [3.918893, 4.242152, 31.248219], [3.90841, 4.252363, 39.2628], [4.016506, 4.281899, 47.310038], [5.463491, 0.174286, 25.445315], [5.434427, 0.146271, 33.370906], [5.460817, 0.158538, 41.410355], [2.668196, 2.85271, 25.386834], [2.715774, 2.872001, 33.341015], [2.678201, 2.850321, 41.356756], [1.281478, 1.577593, 27.332663], [1.248347, 1.602183, 35.237485], [1.292329, 1.576415, 43.31604], [4.010667, 1.45461, 27.291945], [3.981165, 1.411188, 35.243209], [4.004679, 1.450399, 43.262484], [1.409964, 4.307559, 27.299481], [1.439348, 4.335008, 35.236458], [1.413118, 4.296786, 43.290385], [4.125263, 4.188185, 27.265783], [4.172166, 4.144013, 35.242181], [4.139969, 4.167943, 43.23682], [5.348464, 0.04899, 21.249974], [5.422305, 0.138557, 29.148565], [5.441086, 0.144926, 37.108761], [-0.058207, 0.126692, 45.193887], [2.731577, 2.899046, 29.19041], [2.704739, 2.874195, 37.138651], [2.768429, 2.900389, 45.202203], [5.439995, 0.150679, 23.326674], [5.437573, 0.146141, 31.249898], [5.438485, 0.14746, 39.263212], [2.72406, 2.883485, 23.308035], [2.710073, 2.873641, 31.249898], [2.70951, 2.874651, 39.246207], [2.716299, 2.735269, -0.102188], [5.440082, 0.151716, 27.295216], [5.437757, 0.145598, 35.239833], [5.431502, 0.152271, 43.315463], [2.700796, 2.869466, 27.294621], [2.710257, 2.873098, 35.239833], [2.716355, 2.885359, 43.244701], [2.719269, 0.139025, 25.431886], [2.709523, 0.146867, 33.338287], [2.711067, 0.172309, 41.372158], [5.439468, 2.87705, 25.406657], [5.43526, 2.873961, 33.338304], [5.451845, 2.884323, 41.371805], [2.715683, 0.130269, 21.163742], [2.706511, 0.128704, 29.187995], [2.71099, 0.144329, 37.14138], [2.695733, 0.168981, 45.1959], [5.417324, 2.870991, 29.186681], [5.440254, 2.872236, 37.141362], [-0.016981, 2.894482, 45.195481]]}}, "run_times": ["r²SCAN relaxation of a strained layer in the DFT code, 4 runs (20 atoms): 60 to 106 s each on 16 vCPUs (AMD EPYC, Intel Xeon).", "r²SCAN bands and permittivity of a strained layer in the DFT code, 2 runs (20 atoms): 66 to 193 s each on 16 vCPUs (AMD EPYC, Intel Xeon).", "r²SCAN, HSE06, dielectric-dependent hybrid and spin–orbit levels of a strained layer in the DFT code, 2 runs (20 atoms): 95 to 431 s each on 16 vCPUs (AMD EPYC, Intel Xeon).", "r²SCAN relaxation of the superlattice (120 atoms): 307 s on 16 vCPUs (Intel Xeon)."]}